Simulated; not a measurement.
{"formula": "Sc4MgRh3", "space_group": "P4/mmm", "property": "orbital make-up of the electronic states", "method": {"name": "r²SCAN, with Löwdin's projections of the states", "program": "our DFT code", "known_error": "In our tests on 61 crystals, our DFT code and VASP agreed within 0.05 eV on a centre and 1 point on a share nine times in ten, but another choice of orbitals often changes a share by 10 to 60% of itself, and typically moves a centre by 0.1 eV, or by 0.3 for an early metal's d and 0.7 for a metal's p."}, "notes": ["Our DFT code projects the states on free atoms' orbitals, made orthogonal by Löwdin's method, and our own script averages over energy, so counts and shares are approximate.", "A shell's centre is the mean energy of the middle 80% of its filled states, over all its element's atoms, and its marks are the means around their 10% and 90% points. Its count includes its share of the bonds, so a formally empty shell has one too.", "Energies are from the Fermi level, and states are counted down to −12 eV, or −17 for Sc 3d. A shell may have gaps between its marks, so its centre is a mean and needn't be a level. Weight in a distant band can pull a mark far out, and the centre too.", "Densities of states are of both spins, and are converged to about 5%, except beside narrow peaks and in dips. Those at the Fermi level are averaged over about 0.1 eV, so beside a steep edge they take in its tail.", "The rest of the states lies in shells that aren't named, such as most elements' outer s, or in no orbital, as between the atoms. Most metals' empty p shells aren't projected on, so their neighbours' counts and shares take in part of that weight.", "The d shell of Sc is wide enough to take in part of the neighbours' states, so its weight in the filled states and at the Fermi level can be too high."], "structure": {"cell": {"a": 4.602, "c": 6.686}, "sites": [["Sc", "4i", 0, 0.5, 0.2632], ["Mg", "1a", 0, 0, 0], ["Rh", "1b", 0, 0, 0.5], ["Rh", "1c", 0.5, 0.5, 0], ["Rh", "1d", 0.5, 0.5, 0.5]], "relaxed_in": "r²SCAN", "starting_structure": "a calculated one from the Alexandria database"}, "values": {"filled_shells": {"Sc 3d": {"electrons_per_atom": 1.9, "centre_eV": -2.19, "lower_mark_eV": -3.9, "upper_mark_eV": -0.3}, "Rh 4d": {"electrons_per_atom": 8.4, "centre_eV": -2.79, "lower_mark_eV": -3.8, "upper_mark_eV": -1.8}}, "states_at_the_fermi_level_per_eV_per_atom": 0.7, "mean_states_per_eV_per_atom_in_ranges_from_the_fermi_level": {"−1.5 to 0 eV": 0.47, "−0.3 to 0 eV": 0.59, "0 to 0.3 eV": 0.7, "0 to 1.5 eV": 0.89}, "shares_at_the_fermi_level_percent": {"Sc 3d": 48, "Rh 4d": 23, "the rest": 29}, "states_at_the_fermi_level_per_eV_per_atom_of_its_element": {"Sc 3d": 0.67, "Rh 4d": 0.43}}, "ground_state": {"method": "r²SCAN", "program": "our DFT code", "energy_above_hull_meV_per_atom": 64, "magnetic_order": "none"}, "notes_on_the_results": {"notes": ["Within 1.5 eV of the Fermi level the density of states, per eV and atom and averaged over about 0.1 eV, is highest (1.52) at +1.35 eV. Within 1.5 eV of the Fermi level it is lowest (0.36) at −0.85 eV."]}, "run_times": {"this_property": ["Our DFT code, r²SCAN single point with density of states (8 atoms, 384 k-points, 1,960-point k-mesh for the density of states): 15 s on 16 vCPUs (AMD EPYC)."]}}